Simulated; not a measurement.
{"formula": "TlH2PO4", "space_group": "P2_1/c", "property": "Seebeck coefficient against doping and temperature", "of": {"carriers": "electrons"}, "method": {"name": "Boltzmann equation at a constant relaxation time, on r²SCAN's bands with spin–orbit coupling", "program": "The DFT code and BoltzTraP2 26.3.1", "known_error": "In our only tests with gaps over 1 eV in r²SCAN, on three oxides and TiCoSb, whose gaps reach 2.2 eV, it fell short of all 14 measured coefficients, typically by a third. Our checks add no k-points between the lines that a note describes, so a value can occasionally be off by several times what they show, above all where many bands cross near an edge, as in a supercell."}, "notes": ["Each mass is that of one parabolic band with as many electrons and the same conductivity or Seebeck coefficient.", "While one sign of carrier conducts, the coefficient depends on how the relaxation time changes with energy, and not on its length. The second set of values has scattering in proportion to the density of states, which in doped crystals missed measurements by more, nearly always falling short, and sometimes had the wrong sign.", "The highest power factor is sought among the dopings of 10¹⁷ to 10²¹ per cm³ that give the coefficient the carriers' own sign, and leave the Fermi level within 0.5 eV of the gap.", "Doping only moves the Fermi level in the static crystal's bands, which is crude at 10²¹ per cm³. Phonon drag and polarons are left out, and whether the crystal can be so doped or so heated isn't calculated.", "The remaining notes are on the crystal's structure and ground state.", "The gap in r²SCAN is typically 20 to 30% too narrow, by our tests.", "With spin–orbit coupling a gap in r²SCAN is usually too narrow, so it needn't be nearer the real one than the gap without."], "caution": "Some of these results are doubtful; see the notes after them.", "structure": {"cell": {"a": 6.49, "b": 4.51, "c": 14.058, "beta": 92.95}, "sites": [["Tl", "4e", 0.231, 0.0166, 0.3712], ["H", "2a", 0, 0, 0], ["H", "2b", 0.5, 0, 0], ["H", "4e", 0.2634, 0.5264, 0.1827], ["P", "4e", 0.2642, 0.5155, 0.6207], ["O", "4e", 0.1182, 0.6589, 0.5438], ["O", "4e", 0.162, 0.2275, 0.1761], ["O", "4e", 0.3341, 0.7287, 0.192], ["O", "4e", 0.4599, 0.102, 0.0755]], "relaxed_in": "r²SCAN", "starting_structure": "a calculated one from the Materials Project"}, "values": {"net_doping_per_cm3": [1e+18, 1e+19, 1e+20, 1e+21], "seebeck_coefficient_microvolt_per_K": {"300 K": [-586, -388, -191, -38], "600 K": [-649, -451, -253, -78], "900 K": [-690, -492, -294, -113]}, "seebeck_coefficient_with_scattering_by_density_of_states_microvolt_per_K": {"300 K": [-575, -377, -182, -20], "600 K": [-633, -435, -237, -45], "900 K": [-663, -464, -266, -68]}, "seebeck_coefficient_by_axis_microvolt_per_K": {"best conducting": {"300 K": [-588, -390, -193, -39], "600 K": [-652, -454, -256, -80], "900 K": [-693, -495, -297, -115]}, "second": {"300 K": [-582, -383, -187, -31], "600 K": [-641, -443, -244, -62], "900 K": [-675, -477, -279, -89]}, "third": {"300 K": [-518, -320, -127, -251], "600 K": [-787, -592, -423, -272], "900 K": [-901, -702, -505, -269]}}, "conductivity_over_relaxation_time_1e18_per_ohm_m_s": {"300 K": [0.024, 0.24, 2.4, 21], "600 K": [0.023, 0.23, 2.3, 20], "900 K": [0.021, 0.21, 2.1, 19]}, "conductivity_over_relaxation_time_by_axis_1e18_per_ohm_m_s": {"best conducting": {"300 K": [0.049, 0.49, 4.9, 45], "600 K": [0.048, 0.48, 4.8, 44], "900 K": [0.046, 0.45, 4.5, 41]}, "second": {"300 K": [0.022, 0.22, 2.2, 17], "600 K": [0.02, 0.2, 2.0, 16], "900 K": [0.018, 0.18, 1.8, 14]}, "third": {"300 K": [0.00031, 0.003, 0.023, 0.31], "600 K": [0.00029, 0.0029, 0.03, 0.96], "900 K": [0.00068, 0.0069, 0.073, 1.6]}}, "fermi_level_above_the_conduction_band_bottom_eV": {"300 K": [-0.12, -0.06, 0.01, 0.19], "600 K": [-0.28, -0.16, -0.03, 0.18], "900 K": [-0.46, -0.28, -0.1, 0.16]}, "conductivity_mass_in_electron_masses": {"300 K": [1.2, 1.2, 1.2, 1.3], "600 K": [1.2, 1.2, 1.2, 1.4], "900 K": [1.3, 1.3, 1.3, 1.5]}, "seebeck_mass_in_electron_masses": {"300 K": [2.0, 2.0, 1.9, 1.3], "600 K": [1.7, 1.7, 1.6, 1.4], "900 K": [1.5, 1.5, 1.5, 1.4]}, "highest_power_factor_over_relaxation_time_1e10_W_per_m_K2_s": {"300 K": 8.9, "600 K": 17, "900 K": 26}, "doping_at_that_power_factor_per_cm3": {"300 K": 1e+20, "600 K": 3e+20, "900 K": 5e+20}, "seebeck_coefficient_at_that_power_factor_microvolt_per_K": {"300 K": -166, "600 K": -167, "900 K": -168}, "gap_of_these_bands_eV": 4.46}, "ground_state": {"method": "r²SCAN", "program": "dft", "energy_above_hull_meV_per_atom": 6, "magnetic_order": "none"}, "notes_on_the_results": {"notes": ["The bands have a gap of 4.46 eV, against a gap of 4.72 eV without spin–orbit coupling.", "The sums count the calculated bands' states within 1.2 eV of the band edges, with BoltzTraP2's limit on the Fermi function's argument (fd._FD_XMAX) set to 60. For the second set, our script finds the mean squared velocity at each energy in bins of 0.005 meV, on up to eight randomly shifted k-meshes.", "BoltzTraP2 interpolated the bands from 796 k-points that symmetry leaves distinct, and misses further points near the edges by about 1 meV. The crystal's lattice planes lie up to 14.0 Å apart, so each k-point near a band edge was put on a line of 16 across the zone, at right angles to those planes. As a check, the sums were repeated with lines of half as many, and with a Fourier series that is smoother from one line to the next, each time with other random shifts. That changes the given tables of Seebeck coefficients and conductivities by 2% or less, with a coefficient's size taken as at least 86 μV/K and at most 500.", "The values without an axis are for grains of all orientations side by side. In so low a symmetry the axes are the conductivity's principal ones, which are found anew at each doping and temperature. It can conduct under 5% as well along the third as it does at best, so the coefficient there is of little use.", "The remaining notes are on the crystal's structure and ground state.", "The crystal lies 6 meV per atom above another structure of this formula, a measured one (COD 2103432) in space group P-1."]}, "run_times": {"this_property": ["r²SCAN+SOC single point with band energies, 3 runs (32 atoms, 24 k-points): from 24 s (bands at 33 k-points) to 2.2 min (bands at 79 k-points) on 16 vCPUs, summing to 3.9 min.", "r²SCAN+SOC single point with band energies, 3 runs (32 atoms, 24 k-points): from 1.9 min (bands at 199 k-points) to 3.9 min (bands at 198 k-points) on 16 vCPUs (Intel Xeon), summing to 8.0 min.", "BoltzTraP2, band interpolation and Boltzmann transport, 3 runs (32 atoms, 16 bands): from 14 s (404 irreducible k-points) to 29 s (796 irreducible k-points) on 4 vCPUs (AMD EPYC), summing to 69 s.", "Together these used 3.2 vCPU-hours."]}}